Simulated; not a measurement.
{"formula": "C14H10MnN6Ni", "space_group": "C2/m", "property": "magnetocrystalline anisotropy and orbital moments", "method": {"name": "r²SCAN with spin–orbit coupling, in the projected form, by second variation", "program": "dft", "known_error": "On insulators with first-row d³ or high-spin d⁵ ions in our tests, it missed the measured anisotropy by up to 0.35 meV per magnetic atom. On eight of those in the DFT code, second variation missed by up to 0.13 meV, which was half of that crystal's measured value, and gave the wrong sign for one with a tiny anisotropy. r²SCAN has no unique form for spins that can tilt. On 60 random magnets with small cells, in the DFT code but with older PAW data and coarser k-meshes, the spin–orbit part in its multicollinear form, which we trust less, differed from the projected form's by a median of 21%, and had the other sign for 6. In the projected form, second variation came within 10% of self-consistent runs for 56 of the 58 of those that had both."}, "notes": ["In the calculated order, spins are opposed in all of the Mn–Mn pairs at 6.93 Å and in none at 7.24 Å. The real crystal's pattern can be another.", "The anisotropy is for 0 K, and includes the dipolar energy.", "The remaining notes are on the crystal's structure and ground state.", "Without a U, the gap in r²SCAN+rVV10 of a compound with moments on an open d shell can be several times too narrow.", "r²SCAN+rVV10 can choose the wrong magnetic order, or give one to a crystal that really has none."], "caution": "Some of these results are doubtful; see the notes after them.", "values": {"anisotropy_constant_MJ_per_m3": 0.0012, "anisotropy_energy_meV_per_magnetic_atom": 0.0029, "easy_axis": "[−0.38 0 1]", "hard_axis": "[0.49 0 1]", "direction_is_clear_of_the_known_error": false}, "structure": {"cell": {"a": 15.488, "b": 7.238, "c": 6.935, "beta": 107.54}, "sites": [["Mn", "2a", 0, 0, 0], ["Ni", "2d", 0, 0.5, 0.5], ["C", "4i", 0.1553, 0, 0.7805], ["C", "4i", 0.2077, 0, 0.1279], ["C", "4i", 0.2427, 0, 0.7666], ["C", "4i", 0.2969, 0, 0.127], ["C", "4i", 0.3153, 0, 0.9433], ["C", "8j", 0.0277, 0.322, 0.341], ["N", "4i", 0.1379, 0, 0.9584], ["N", "8j", 0.0424, 0.21, 0.235], ["H", "4i", 0.097, 0, 0.6461], ["H", "4i", 0.1902, 0, 0.2679], ["H", "4i", 0.2539, 0, 0.6197], ["H", "4i", 0.3512, 0, 0.2694], ["H", "4i", 0.3844, 0, 0.9376]], "relaxed_in": "r²SCAN+rVV10", "starting_structure": "a measured one from the Crystallography Open Database"}, "ground_state": {"method": "r²SCAN+rVV10", "program": "dft", "energy_above_hull_meV_per_atom": 228, "magnetic_order": "antiferromagnetic"}, "notes_on_the_results": {"notes": ["Spin–orbit coupling is added to the collinear state by second variation. In r²SCAN the spin moments within atomic spheres are Mn ±4.17 μB. Without spin–orbit coupling, and on a rough k-mesh, the gap is about 1.9 eV.", "The easiest direction comes out as [−0.38 0 1]. Spins along b cost 0.0029 meV per magnetic atom more, and along [0.49 0 1], the hardest, 0.0107. The barrier between the first two is K = 0.0012 MJ/m³. K is less than semilocal functionals usually miss by in an insulator, so which direction is easier isn't settled.", "In meV per magnetic atom, the energy along b less that along [−0.38 0 1] is made of +0.0215 from spin–orbit coupling in second variation and −0.0186 from the dipolar fields between the atoms (without a sample's shape). Half the change in each element's spin–orbit energy is Mn +0.0227, Ni +0.0001, C +0.0011, N −0.0018, H +0.0000. That splits what two elements cause together equally between them, and would add up to the first part if second order were exact.", "Orbital moments projected on orthogonalised (Löwdin) atomic orbitals are all under 0.002 μB.", "The dipolar part is summed over the spin density of the run without spin–orbit coupling. It leaves out each atom's field on itself, taking an atom to be all the points that lie nearest to it. With touching spheres as the atoms, it would be −0.0179 meV per magnetic atom, in place of −0.0186.", "In its projected form, r²SCAN sees the spin density only along the direction that is being tested, so a tilt of the spins away from that direction has no exchange field.", "The finest k-mesh has 192 points, with a smearing of 0.05 eV. The directions are compared by their free energies at that smearing. The PAW data and the cutoff, of 561 eV, are the defaults of the DFT code.", "The remaining notes are on the crystal's structure and ground state.", "Its volume ends 7% smaller than in the measured structure from which it began. The calculation leaves out thermal and zero-point expansion."]}, "run_times": {"this_property": ["r²SCAN single point (64 atoms, 24 k-points, spin-polarised): 97 s on 8 vCPUs (Intel Xeon).", "NumPy and SciPy, dipolar sum over the spin density: 2.0 min on 8 vCPUs (Intel Xeon).", "r²SCAN single point with force-theorem magnetic anisotropy, continued from the converged state, 2 runs (64 atoms, 24 k-points, spin-polarised): 4.1 min and 13 min (192-point k-mesh for the non-self-consistent bands) on 8 vCPUs (Intel Xeon).", "Together these used 2.8 vCPU-hours."]}}